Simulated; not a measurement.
{"formula": "RbAuBr3", "space_group": "C2/m", "property": "lattice thermal conductivity", "of": {"temperature_K": 600}, "method": {"name": "the phonons' Boltzmann equation with three-phonon, four-phonon and isotope scattering, and wave-like tunnelling between branches, on forces from r²SCAN+rVV10", "program": "The DFT code, phono3py 4.13 and FourPhonon 1.3, with our own scripts for the force constants", "known_error": "In our tests near 300 K, some in PBEsol, crystals that were too anharmonic for this method or had imaginary modes came out at 0.3 to 4 times the measured value."}, "notes": ["An element's sites are numbered in the order in which the structure lists them.", "Wavevectors q are in the reciprocal axes of the conventional cell.", "The values leave out spin–orbit coupling."], "caution": "Some of these results are doubtful; see the notes after them.", "values": {"conductivity_W_per_m_K": null}, "structure": {"cell": {"a": 12.751, "b": 7.342, "c": 8.022, "beta": 120.32}, "sites": [["Rb", "4i", 0.2656, 0, 0.7676], ["Au", "2a", 0, 0, 0], ["Au", "2d", 0, 0.5, 0.5], ["Br", "4i", 0.279, 0, 0.3467], ["Br", "8j", 0.0308, 0.2382, 0.8082]], "relaxed_in": "r²SCAN+rVV10", "starting_structure": "a measured one from the Crystallography Open Database"}, "ground_state": {"method": "r²SCAN+rVV10", "program": "dft", "energy_above_hull_meV_per_atom": 0, "magnetic_order": "none"}, "notes_on_the_results": {"notes": ["The conductivity isn't settled, since in displacements as large as thermal motion's at 600 K the cubic forces are 37.0% of the harmonic ones, and we trust force constants of the lattice at rest only up to 30%. The fitted force constants give no imaginary phonon.", "Its phonons' widths are on average 34.9% of their frequencies, counting none as over 100%, where we trust this perturbation theory only up to 8%. Without four-phonon scattering, whose calculated rates are unsure once they are so high, the mean width would be 15.5%. The solution itself came to 0.21 W/(m K), as a mean over directions. That and the figures below may be far off, and count as no values. In our tests, crystals that were too anharmonic mostly came out at 0.4 to 0.9 times their measured conductivities, but CuI at 4 times. The force constants were fitted to the forces in 142 randomly displaced supercells, with Born charges found by perturbation theory with r²SCAN.", "By direction, the solution came to 0.22 W/(m K) along a, 0.20 along b and 0.23 along c, and its principal values are 0.18, 0.20 and 0.24. The lowest lies 24° from the normal to b and c.", "The heat capacity is 1.27 MJ/(m³ K). In displacements as large as classical thermal motion's, the cubic forces are 37% of the harmonic ones. The strongest bonds set that figure, which says little of a loosely held atom. Over all the modes, most of which carry little heat, the phonons' widths are on average 34.9% of their frequencies, and would be 15.5% without four-phonon scattering. Four-phonon collisions make 36% of the scattering of those that carry the heat.", "Half of the heat is carried by phonons below 16 cm⁻¹, and nine tenths below 57, in a spectrum that reaches 242 and whose widest gap runs from 113 to 144. Half is carried by free paths of over 2.4 nm, in modes that hold 0.64% of the heat capacity. Half is carried by phonons that are faster than 1.3 km/s, and half by those that live longer than 1.8 ps. These medians follow whichever modes still carry the heat, so more scattering can raise them.", "By frequency, in steps of 20 cm⁻¹ from zero, the shares of the heat are 60, 24, 7, 2, 1, 1, 0 and 2%, with 4% above 160. By branch, counted from the lowest at each wavevector, the first 6 carry 25, 26, 27, 4, 1 and 1%, and the other 24 together 16%.", "These are the 8 modes with the largest shares of the heat on this mesh of 990 wavevectors, each with its number of equivalent wavevectors, its frequency, speed and lifetime, and their joint share: branch 2 at q = (0, 1/11, 1/9), ×4, 9 cm⁻¹, 1.9 km/s, 7.0 ps, 2.9%; branch 3 at q = (1/5, 0, −1/9), ×2, 13 cm⁻¹, 2.2 km/s, 7.2 ps, 2.7%; branch 3 at q = (0, 0, 1/9), ×2, 10 cm⁻¹, 1.9 km/s, 9.9 ps, 2.6%; branch 3 at q = (0, 1/11, 1/9), ×4, 16 cm⁻¹, 2.4 km/s, 3.7 ps, 2.5%; branch 3 at q = (0, 1/11, 0), ×2, 11 cm⁻¹, 2.5 km/s, 7.4 ps, 2.5%; branch 3 at q = (1/5, 0, 0), ×2, 15 cm⁻¹, 2.5 km/s, 5.0 ps, 2.3%; branch 3 at q = (1/5, 1/11, −1/9), ×4, 17 cm⁻¹, 2.4 km/s, 3.0 ps, 2.1%; branch 3 at q = (1/5, 1/11, 0), ×4, 16 cm⁻¹, 2.3 km/s, 3.4 ps, 2.1%. The modes nearest Γ also stand for the longer waves that the mesh misses, so their shares, and those of the lowest frequencies, depend on the mesh. The four-phonon rates are sampled at random, so the lifetime and share of a mode that is scattered mostly that way can be far off.", "It would be 22% higher without four-phonon scattering, the same with one isotope of each element, and the same by relaxation times, which treat every collision as resisting the flow. Tunnelling between modes gives 67% of it, or 0.14 W/(m K), which is left out of the shares of the heat above. Our own correction for the longest sound waves, which phono3py's mesh samples poorly, gives 5% of the conductivity. In grains of 100 nm, whose walls scatter every phonon, it is 0.20 W/(m K), or 95% as much. That includes 0.14 W/(m K) of tunnelling, which was calculated again with the walls' scattering added to the modes' widths. Of the heat in those grains, tunnelling aside, half is carried below 17 cm⁻¹ and nine tenths below 59, and the lowest three branches carry 77%. With tunnelling, the conductivity within such a grain is 0.22 W/(m K) along a, 0.19 along b and 0.23 along c. Tunnelling isn't calculated again for the mean values without four-phonon scattering and with one isotope of each element, but is held at 0.14 W/(m K).", "By the fitted force constants, the lowest optical mode at Γ is 31 cm⁻¹, with 97% of its kinetic energy on Br (69% on Br2 and 29% on Br1); and the lowest mode of the waves that double the cell, at q = (1, 0, 1/2), is 17 cm⁻¹, with 52% of its kinetic energy on Br (33% on Br1 and 20% on Br2), 29% on Rb and 18% on Au (18% on Au1). Under 40 cm⁻¹ the fit can be off by tens of cm⁻¹, and can hide a weak instability. A mode can be low because its atoms are heavy, so these shares needn't show which atom is held most loosely.", "At 600 K its phonons are strongly damped. Heat then also shifts their frequencies, which is left out, and can change the value by a third or more.", "A separate calculation of its harmonic spectrum, by frozen waves, found no imaginary mode at its own wavevectors.", "The remaining notes are on the crystal's structure and ground state.", "In r²SCAN+rVV10, a gap as narrow as this crystal's is often half the real one, or less."]}, "run_times": {"this_property": ["Drawing of randomly displaced supercells: 1 s on 4 vCPUs (AMD EPYC).", "r²SCAN+rVV10 single point, 146 runs: from 11 s (40 atoms, 12 k-points) to 46 s (50 atoms, 30 k-points) on 16 vCPUs (AMD EPYC), summing to 57 min.", "r²SCAN DFPT permittivity and Born charges with their ground state (10 atoms, 120 k-points, 972-point k-mesh for the density and further k-points of its own for the field's response): 2.2 min on 16 vCPUs (AMD EPYC).", "phono3py and FourPhonon, phonon Boltzmann transport with three-phonon scattering and randomly sampled four-phonon processes, after a fit of force constants to given forces (10 atoms, 990 three-phonon q-points): 4.4 min on 16 vCPUs (AMD EPYC).", "Together these used 17 vCPU-hours."]}}